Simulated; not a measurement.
{"formula": "SmBi3S6", "space_group": "P2_1/m", "property": "effective masses", "method": {"name": "r²SCAN+rVV10 without spin–orbit coupling or phonons, as the bare bands' conductivity masses, averaged over each edge's carriers at 300 K", "program": "Our DFT code and BoltzTraP2 26.3.1", "known_error": "Without spin–orbit coupling, masses in compounds of Tl, Pb, Bi, Po or At can be far off, and in our tests on two lead chalcogenides were about four times the measured ones or more."}, "notes": ["A carrier's mass is the harmonic mean over directions.", "The distance to the next band is the least at one k-point, among the states within 0.1 eV of the edge.", "Spin–orbit coupling on its heavy atoms can change the masses markedly.", "Real 4f levels, which are left out, can lie within the gap, and then take the place of a band edge.", "Coordinates of k are in the reciprocal axes of the conventional cell.", "The remaining notes are on the crystal's structure and ground state.", "Sm is calculated as trivalent, with its 4f electrons held in the core, so their moment and levels are left out. Its PAW file is pslibrary's, regenerated with an added f projector that was set by agreement with VASP.", "Sm's empty 4f level may really lie below the conduction band, and narrow the gap.", "Without spin–orbit coupling, the gap in r²SCAN+rVV10 of a compound of Pb, Bi or Po can be far wider than the real one, as it is in PbTe and Bi₂Te₃.", "With spin–orbit coupling a gap in r²SCAN+rVV10 is usually too narrow, so it needn't be nearer the real one than the gap without.", "The ground state's values with spin–orbit coupling are our DFT code's without it, plus the changes that VASP finds in r²SCAN, since our DFT code can't add it with our PAW files that hold 4f electrons in the core."], "caution": "The crystal's structure or ground state is in some doubt; see the notes after the results.", "values": {"electron_mass_mₑ": 0.88, "electron_masses_by_direction_mₑ": {"along b": 0.58, "at 5° from the normal to the bc plane": 0.77, "at 5° from c": 2.6}, "electron_density_of_states_mass_mₑ": 0.95, "effective_density_of_conduction_states_at_300_K_per_cm3": 2.3e+19, "conduction_bottom_at": "zone-boundary point k = (0.5, 0, 0)", "distance_to_the_next_conduction_band_eV": 0.4, "hole_mass_mₑ": 1.1, "hole_masses_by_direction_mₑ": {"at 2° from c": 0.64, "along b": 1.2, "at 2° from the normal to the bc plane": 4.3}, "hole_density_of_states_mass_mₑ": 1.3, "effective_density_of_valence_states_at_300_K_per_cm3": 3.9e+19, "valence_top_at": "zone-boundary point k = (0, 0, 0.5)", "distance_to_the_next_valence_band_eV": 0.08}, "structure": {"cell": {"a": 11.587, "b": 3.968, "c": 11.449, "beta": 105.51}, "sites": [["Sm", "2e", 0.1872, 0.25, 0.0389], ["Bi", "2e", 0.3339, 0.25, 0.4281], ["Bi", "2e", 0.5905, 0.25, 0.1548], ["Bi", "2e", 0.985, 0.25, 0.6922], ["S", "2e", 0.1172, 0.25, 0.4688], ["S", "2e", 0.2533, 0.25, 0.806], ["S", "2e", 0.5908, 0.25, 0.4131], ["S", "2e", 0.6162, 0.25, 0.9311], ["S", "2e", 0.7865, 0.25, 0.7648], ["S", "2e", 0.9612, 0.25, 0.1078]], "relaxed_in": "r²SCAN+rVV10", "starting_structure": "a calculated one from the Open Quantum Materials Database"}, "ground_state": {"method": "r²SCAN+rVV10", "program": "our DFT code", "energy_above_hull_meV_per_atom": 7, "magnetic_order_without_4f_moments": "none"}, "notes_on_the_results": {"notes": ["The remaining notes are on the crystal's structure and ground state.", "The ground state's band edges weren't searched for again with spin–orbit coupling, so its gap with that may be too wide."]}, "run_times": {"this_property": ["Our DFT code, r²SCAN+rVV10 single point with band energies, 5 runs (20 atoms, 20 k-points): from 18 s (bands at 35 k-points) to 48 s (bands at 320 k-points) on 16 vCPUs (Intel Xeon), summing to 3.0 min.", "BoltzTraP2, band interpolation and Boltzmann transport (20 atoms, 5 bands, 484 irreducible k-points): 3 s on 4 vCPUs (Intel Xeon).", "Together these used 47 vCPU-minutes."]}}